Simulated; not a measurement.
{"formula": "La2O2(O2)", "space_group": "Amm2", "property": "dielectric response", "method": {"name": "r²SCAN perturbation theory, at 0 K", "program": "dft", "known_error": "In our tests against measurements, in r²SCAN, electronic permittivities of main-group and closed-shell compounds were typically 4% too high (65 crystals), and static ones under 20 were 4% off (85, mostly measured at room temperature)."}, "notes": ["The indices and the reflectance, at normal incidence, hold well below the gap and above the vibrations, and the polarisability is by Clausius and Mossotti's relation. A single permittivity is a mean over directions, and the single index and the reflectance follow from the mean electronic permittivity. The principal indices are listed lowest first, and the birefringence is their spread.", "Tensors have x along a and y in the plane of a and b, and a Born tensor is that of the atom at its site's listed position, with a row for each direction of the field. An element's sites are numbered in the structure's order.", "The listed frequencies are harmonic, at Γ and transverse, with each degenerate set given once. Stability away from Γ wasn't calculated.", "The static permittivity is for a cell that keeps its shape, so it leaves out any part from a piezoelectric strain.", "The remaining notes are on the crystal's structure and ground state.", "The gap in r²SCAN is typically 20 to 30% too narrow, by our tests."], "caution": "Some of these results are doubtful; see the notes after them.", "structure": {"cell": {"a": 4.305, "b": 3.748, "c": 11.523}, "sites": [["La", "2a", 0, 0, 0], ["La", "2b", 0.5, 0, 0.2851], ["O", "2a", 0, 0, 0.3729], ["O", "2b", 0.5, 0, 0.9111], ["O", "4c", 0.1735, 0, 0.6491]], "relaxed_in": "r²SCAN", "starting_structure": "a calculated one from the Alexandria database"}, "values": {"static_permittivity": 16.3, "electronic_permittivity": 4.09, "ionic_permittivity": 12.2, "refractive_index": 2.02, "principal_refractive_indices": [1.95, 2.042, 2.072], "birefringence": 0.122, "reflectance_below_the_gap": 0.114, "electronic_polarisability_Å3_per_formula_unit": 11.3, "static_permittivity_tensor": [[16.4, 0, 0], [0, 18.8, 0], [0, 0, 13.6]], "electronic_permittivity_tensor": [[4.29, 0, 0], [0, 4.17, 0], [0, 0, 3.8]], "born_charges_e": [{"site": "La1", "mean": 3.99, "tensor": [[3.72, 0, 0], [0, 4.39, 0], [0, 0, 3.85]]}, {"site": "La2", "mean": 4.1, "tensor": [[4.58, 0, 0], [0, 4.23, 0], [0, 0, 3.5]]}, {"site": "O1", "mean": -2.62, "tensor": [[-3.13, 0, 0], [0, -2.62, 0], [0, 0, -2.11]]}, {"site": "O2", "mean": -2.63, "tensor": [[-3.0, 0, 0], [0, -2.73, 0], [0, 0, -2.15]]}, {"site": "O3", "mean": -1.42, "tensor": [[-1.09, 0, -0.56], [0, -1.64, 0], [-0.45, 0, -1.54]]}], "infrared_active_frequencies_cm-1": [109, 138, 144, 194, 198, 224, 283, 293, 312, 319, 406, 456, 467, 841], "permittivity_that_each_adds": [0.26, 1.06, 0.31, 2.81, 2.28, 0.69, 0.59, 1.81, 0.02, 2.06, 0.0, 0.01, 0.28, 0.01], "other_optical_frequencies_cm-1": [261], "highest_polar_longitudinal_frequency_cm-1": 843}, "ground_state": {"method": "r²SCAN", "program": "dft", "energy_above_hull_meV_per_atom": 69, "magnetic_order": "none"}, "notes_on_the_results": {"notes": ["The k-mesh may be coarse for the vibrations. It wasn't refined further, since a small error in their forces would change the static permittivity by under 4%.", "Of the 12.2 that the ions add to the mean permittivity, 2.81 comes from the vibration at 194 cm⁻¹ (kinetic energy 85% O and 15% La), 2.28 from that at 198 cm⁻¹ (65% O and 35% La) and 2.06 from that at 319 cm⁻¹ (91% O). The lowest vibration that adds 0.1 or more is at 109 cm⁻¹ (97% La), and adds 0.26. The polar vibrations' mean frequency, weighted by what each adds and taken over inverse squares, is 205 cm⁻¹.", "The lowest optical vibration's kinetic energy is 97% La, and the highest one's 100% O.", "The remaining notes are on the crystal's structure and ground state.", "The crystal lies 69 meV per atom above another structure of this formula, one built by analogy with a form of NdO₂, in space group C2/m."]}, "run_times": {"this_property": ["r²SCAN DFPT Γ-point phonons, permittivity and Born charges with their ground state (6 atoms, 120 k-points, further k-points of its own for the field's response): 12 s on 16 vCPUs (Intel Xeon)."]}}